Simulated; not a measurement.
{"formula": "Gd10S19", "space_group": "P4_2/n", "property": "Bader charges", "method": {"name": "r²SCAN, with Bader's analysis of the density", "program": "our DFT code", "known_error": "In our tests on over 100 crystals, our DFT code's and VASP's mean charges of an element differed by 0.01 e in the median, and by about 0.3 e at most, in perchlorates, where our DFT code's match a calculation with all the electrons."}, "notes": ["Sites are numbered by element in the order of the structure's list, and are given only where an element's atoms differ by 0.05 e or more.", "A Bader charge is not an oxidation state: in a salt it's usually smaller, and in an alloy it also counts how the atoms share the space.", "Our own script averages the atoms' charges, and gives any maximum of the density on a bond between two like atoms of a non-metal or metalloid to those atoms.", "The remaining notes are on the crystal's structure and ground state.", "r²SCAN can choose the wrong magnetic order, or give one to a crystal that really has none."], "caution": "The crystal's structure or ground state is in some doubt; see the notes after the results.", "structure": {"origin_choice": 2, "cell": {"a": 8.756, "c": 15.886}, "sites": [["Gd", "4e", 0.75, 0.25, 0.1148], ["Gd", "8g", 0.0411, 0.1517, 0.3781], ["Gd", "8g", 0.0548, 0.1456, 0.8969], ["S", "2a", 0.25, 0.25, 0.25], ["S", "4e", 0.75, 0.25, 0.4349], ["S", "8g", 0.0293, 0.6953, 0.2505], ["S", "8g", 0.0484, 0.1516, 0.0729], ["S", "8g", 0.0538, 0.1487, 0.5619], ["S", "8g", 0.0744, 0.6138, 0.7499]], "relaxed_in": "r²SCAN", "starting_structure": "a calculated one from the Materials Project"}, "values": {"mean_charges_e": {"Gd": 1.93, "S": -1.01}, "charges_of_unlike_sites_e": {"S1": -1.1, "S2": -1.29, "S3": -0.66, "S4": -1.29, "S5": -1.28, "S6": -0.68}, "mean_basin_volumes_Å3": {"Gd": 16.0, "S": 23.6}}, "ground_state": {"method": "r²SCAN", "program": "our DFT code", "energy_above_hull_meV_per_atom": 0, "magnetic_order": "antiferromagnetic", "kind_of_order_is_decided_in_this_method": false}, "notes_on_the_results": {"notes": ["The remaining notes are on the crystal's structure and ground state.", "The magnetic order is undecided, since the lowest states are too close to rank with confidence.", "The gap depends on the order: in r²SCAN and on the same k-points, another state, with a net moment of 14.0 μB per formula unit, has a gap that is 0.07 eV narrower.", "At its size, the gap in r²SCAN is typically 20 to 40% too narrow, by our tests, and can be under half the real one."]}, "run_times": {"this_property": ["Our DFT code, r²SCAN single point with Bader charges (58 atoms, 36 k-points, spin-polarised): 11 min on 16 vCPUs (Intel Xeon)."]}}